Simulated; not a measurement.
{"material": "amorphous SiO₂/largely crystalline HfO₂ with an oxide layer of 50% Mg and 50% Zr", "family": "dipole layers between amorphous silica and largely crystalline hafnia", "design": {"dopant": "Zr", "codopant": "Mg", "share": 50}, "added_cations_1e14_per_cm2": {"Mg": 3.63, "Zr": 3.63}, "method": "Learned potentials made this structure. NEP89 quenched the two films, and PET-MAD relaxed them, and then, with every mass set to 25 u, melted the middle of the stack at 5000 K, held it at 3200 K for 4.5 ps, cooled it to 1400 K in 9 ps and then to 100 K, and relaxed it. r²SCAN at 500 eV (PAW, Γ point, dipole correction) then relaxed it for up to 12 steps, towards 0.12 eV/Å. Atoms tagged 0 stayed where the potentials put them, and those tagged 2 moved as one body. The undoped stacks' and crystalline oxides' values were calculated beforehand in the DFT code, with the same PAW files. A threshold shift is the vacuum step of a blank, which is the same stack with a layer of HfO₂, less this stack's.", "check_against_measurements": "This method missed its check: for six elements, differences between mean shifts were 0.32 V off, where 0.25 was allowed and predicting no change gives 0.44. That supports a large change's direction, and not its size. The other quantities are unchecked. No measured shift was compared for Zr.", "limits": "There is no silicon channel, gate metal or fixed charge, and the layer was put at the interface by hand. The potentials have no explicit long-range electrostatics. PET-MAD's energies favour large dipoles more than r²SCAN's do, so it probably exaggerates differences between layers. The slab's free faces can set its gap. The melt's height is fixed by an assumed volume for each oxide, which the added thickness mostly repeats.", "note": "This is one small glass. Its step scatters from glass to glass by 0.6 to 1.2 V, depending on the layer, so only the mean of many is a prediction. A state's shares are as the DFT code divides it among the atoms, and another division would give other shares.", "zero_of_the_shifts": "The blank only adds HfO₂ to HfO₂, which should shift nothing, yet its vacuum step lies 0.26 ± 0.05 V from that of the stack with no layer, for an unknown cause. So the zero of these shifts is unsure by about that much, and those from the blank were mostly more negative than the measured ones. This layer's mean shift is negative from the blank and positive from the stack with no layer, so the calculation doesn't show which way it moves a threshold.", "threshold_shift_of_all_cells_V": {"mean": -0.186, "standard_error": 0.068, "cells": 127, "mean_from_the_stack_with_no_layer": 0.075}, "r2SCAN": {"vacuum_step_hafnia_less_silica_eV": -1.287, "slab_gap_eV": 4.01, "highest_filled_state_shares": {"O": 0.95, "Si": 0.03, "Hf": 0.0, "Mg": 0.01, "Zr": 0.0}, "lowest_empty_state_shares": {"O": 0.4, "Si": 0.0, "Hf": 0.6, "Mg": 0.0, "Zr": 0.0}, "threshold_shift_V": -0.608, "largest_force_left_eV_per_angstrom": 0.098, "dopants": {"Mg": {"effective_coordination_number": 4.79, "oxygen_bond_angstrom": 2.083, "share_of_its_oxygens_on_Si": 0.5, "share_of_its_oxygens_on_Hf": 0.56}, "Zr": {"effective_coordination_number": 5.56, "oxygen_bond_angstrom": 2.107, "share_of_its_oxygens_on_Si": 0.52, "share_of_its_oxygens_on_Hf": 0.52}}, "Si_O_Si_bridges": 41, "oxygens_on_one_Si": 14, "O_O_bonds": 0}, "structure_from_the_learned_potentials": {"cell_angstrom": [10.5, 10.5, 29.0], "elements": "O O O O Si Si O Si Si Si Si O O Si O O O O Si O O O Si O O O Si Si O Si Si Si Si O O O O Si O O O Si O Si O O O O Si O O O O O O Si Si O Si O O O O O Si O O O O Si O O Hf O O O O O O O O O O O O O O Hf O Hf O Hf O O Hf O O O O O Hf Hf O Hf O O O O O Hf O Hf Hf Hf O Hf O Hf O Hf O O O O O O Hf Hf Hf O Hf O O O Hf Hf Hf O O O O Hf Hf O Mg O O O Mg Zr O Mg O O O O O Zr Mg O O Zr O Zr", "tags": "11100110101111110100100100100100010101110111101110000011010011101010010111211112112221122211221212112121222222211222121212121112221211212112111211111111111111111111", "positions_angstrom": [[1.948, 3.796, 13.793], [7.918, 0.528, 13.868], [1.372, 3.172, 10.488], [1.158, 9.436, 7.499], [10.282, 9.322, 8.305], [6.729, 7.784, 12.24], [2.213, 0.724, 10.217], [3.871, 9.848, 6.813], [2.869, 6.279, 11.945], [7.702, 5.45, 6.764], [3.689, 0.281, 9.715], [5.452, 8.645, 12.692], [10.158, 4.769, 9.526], [9.255, 10.134, 14.042], [0.95, 8.289, 14.764], [2.745, 7.022, 13.342], [6.388, 6.367, 6.565], [8.437, 0.762, 11.04], [8.786, 3.986, 9.158], [4.925, 8.612, 6.643], [9.125, 2.789, 12.791], [4.45, 1.598, 9.134], [5.206, 7.167, 7.326], [7.706, 8.617, 11.229], [5.641, 7.363, 8.891], [8.546, 9.056, 5.725], [7.107, 6.036, 14.793], [4.771, 2.083, 7.621], [7.656, 3.997, 6.03], [1.172, 4.696, 10.069], [1.164, 9.407, 5.887], [3.706, 4.853, 8.221], [9.131, 0.048, 6.128], [4.812, 4.992, 9.457], [3.899, 6.18, 7.286], [8.088, 3.393, 10.45], [9.299, 10.493, 7.758], [8.109, 2.26, 11.613], [3.364, 2.372, 12.009], [7.205, 4.59, 14.033], [9.624, 7.906, 7.844], [8.963, 9.701, 11.162], [2.843, 9.489, 12.918], [4.397, 9.916, 12.643], [4.494, 10.297, 11.032], [0.422, 7.996, 5.479], [4.649, 3.612, 14.07], [6.192, 6.396, 11.374], [5.097, 6.469, 10.119], [3.931, 3.467, 7.389], [6.352, 2.299, 7.489], [4.395, 0.877, 6.578], [0.125, 0.099, 5.421], [2.744, 9.601, 5.628], [0.716, 0.392, 17.812], [3.367, 3.589, 13.081], [9.46, 7.758, 6.209], [9.63, 9.433, 12.631], [7.792, 2.586, 6.835], [8.871, 6.288, 5.989], [3.728, 7.054, 10.78], [6.66, 2.551, 12.309], [7.399, 7.151, 13.576], [8.246, 1.367, 5.846], [1.962, 1.906, 11.283], [8.867, 2.793, 8.047], [3.818, 4.926, 12.182], [2.251, 5.004, 8.92], [7.91, 5.144, 8.37], [2.407, 8.462, 14.163], [3.472, 9.816, 8.401], [10.035, 9.397, 9.946], [2.171, 2.128, 17.746], [0.942, 1.543, 12.425], [1.474, 9.428, 23.576], [3.495, 8.951, 15.311], [0.426, 2.573, 19.027], [0.432, 5.68, 19.147], [5.725, 4.29, 17.593], [6.717, 5.929, 23.579], [5.769, 9.347, 19.632], [5.707, 2.571, 19.593], [1.789, 7.677, 21.759], [9.532, 9.432, 23.526], [9.528, 5.936, 23.533], [8.411, 9.553, 19.856], [6.008, 7.541, 17.861], [5.569, 0.68, 23.147], [4.319, 4.187, 21.566], [8.161, 5.933, 22.057], [3.327, 0.357, 17.75], [4.666, 7.635, 19.517], [4.319, 0.68, 21.561], [7.044, 4.182, 21.763], [7.325, 5.986, 18.102], [7.044, 0.681, 21.763], [9.127, 9.528, 15.577], [4.275, 5.94, 23.524], [8.453, 5.991, 19.857], [8.432, 2.347, 19.915], [5.573, 4.181, 23.15], [4.496, 0.585, 19.486], [7.043, 7.681, 21.765], [4.494, 4.188, 19.45], [1.792, 0.68, 21.759], [9.571, 0.681, 21.573], [9.531, 2.431, 23.528], [6.718, 9.431, 23.579], [1.789, 4.183, 21.753], [2.907, 9.429, 22.043], [4.276, 9.432, 23.516], [9.831, 0.564, 19.501], [9.954, 0.951, 16.363], [0.326, 0.679, 23.154], [9.57, 4.183, 21.574], [5.568, 7.68, 23.151], [3.25, 9.446, 19.98], [0.327, 4.18, 23.154], [5.987, 9.45, 16.258], [0.324, 7.678, 23.157], [0.446, 9.357, 19.765], [1.473, 5.926, 23.577], [5.746, 5.817, 19.62], [1.474, 2.433, 23.57], [0.972, 2.356, 16.104], [3.168, 2.26, 19.791], [7.012, 2.457, 18.073], [2.909, 5.931, 22.045], [8.159, 9.431, 22.055], [4.276, 2.432, 23.515], [9.703, 4.072, 19.477], [6.718, 2.431, 23.574], [5.927, 0.692, 18.026], [1.467, 5.742, 11.292], [8.161, 2.431, 22.053], [9.931, 7.658, 19.407], [2.908, 2.432, 22.041], [8.326, 4.118, 17.995], [8.501, 0.771, 17.813], [9.571, 7.678, 21.573], [0.757, 7.696, 17.701], [2.157, 6.167, 18.006], [7.044, 9.388, 18.048], [4.318, 7.679, 21.563], [4.667, 7.692, 16.237], [3.395, 7.781, 17.971], [0.039, 0.594, 14.442], [3.169, 5.98, 19.859], [1.986, 9.334, 18.356], [4.731, 0.427, 15.884], [8.116, 6.242, 16.035], [10.039, 7.853, 16.075], [9.066, 2.576, 15.43], [3.052, 5.85, 16.208], [8.559, 7.818, 17.95], [2.971, 4.135, 18.01], [4.822, 0.455, 13.84], [0.312, 2.594, 13.986], [5.922, 4.441, 12.511], [6.353, 2.087, 16.025], [3.692, 2.361, 16.301], [7.366, 2.433, 14.348], [5.566, 6.106, 15.351], [4.304, 4.322, 16.057]]}, "structure_after_r2SCAN": {"cell_angstrom": [10.5, 10.5, 29.0], "elements": "O O O O Si Si O Si Si Si Si O O Si O O O O Si O O O Si O O O Si Si O Si Si Si Si O O O O Si O O O Si O Si O O O O Si O O O O O O Si Si O Si O O O O O Si O O O O Si O O Hf O O O O O O O O O O O O O O Hf O Hf O Hf O O Hf O O O O O Hf Hf O Hf O O O O O Hf O Hf Hf Hf O Hf O Hf O Hf O O O O O O Hf Hf Hf O Hf O O O Hf Hf Hf O O O O Hf Hf O Mg O O O Mg Zr O Mg O O O O O Zr Mg O O Zr O Zr", "tags": "11100110101111110100100100100100010101110111101110000011010011101010010111211112112221122211221212112121222222211222121212121112221211212112111211111111111111111111", "positions_angstrom": [[1.948, 3.581, 13.713], [7.944, 0.246, 13.768], [1.34, 3.103, 10.43], [1.158, 9.436, 7.499], [10.282, 9.322, 8.305], [6.751, 7.619, 12.181], [2.183, 0.656, 10.11], [3.871, 9.848, 6.813], [2.905, 6.123, 11.906], [7.702, 5.45, 6.764], [3.694, 0.267, 9.694], [5.456, 8.468, 12.598], [10.155, 4.759, 9.523], [9.281, 9.856, 13.948], [0.974, 8.063, 14.66], [2.846, 6.823, 13.327], [6.388, 6.367, 6.565], [8.458, 0.603, 10.932], [8.786, 3.986, 9.158], [4.925, 8.612, 6.643], [9.117, 2.562, 12.716], [4.45, 1.598, 9.134], [5.206, 7.167, 7.326], [7.701, 8.475, 11.164], [5.641, 7.363, 8.891], [8.546, 9.056, 5.725], [7.142, 5.745, 14.641], [4.771, 2.083, 7.621], [7.656, 3.997, 6.03], [1.17, 4.643, 10.053], [1.164, 9.407, 5.887], [3.706, 4.853, 8.221], [9.131, 0.048, 6.128], [4.848, 4.945, 9.408], [3.899, 6.18, 7.286], [8.099, 3.33, 10.434], [9.299, 10.493, 7.758], [8.129, 2.094, 11.501], [3.337, 2.213, 11.894], [7.233, 4.329, 13.84], [9.624, 7.906, 7.844], [8.966, 9.544, 11.102], [2.854, 9.294, 12.849], [4.403, 9.739, 12.562], [4.48, 10.204, 10.985], [0.422, 7.996, 5.479], [4.664, 3.356, 13.931], [6.215, 6.258, 11.306], [5.116, 6.412, 10.084], [3.931, 3.467, 7.389], [6.352, 2.299, 7.489], [4.395, 0.877, 6.578], [0.125, 0.099, 5.421], [2.744, 9.601, 5.628], [0.783, 0.004, 17.643], [3.358, 3.404, 12.982], [9.46, 7.758, 6.209], [9.657, 9.188, 12.533], [7.792, 2.586, 6.835], [8.871, 6.288, 5.989], [3.734, 6.939, 10.753], [6.664, 2.28, 12.186], [7.409, 6.947, 13.504], [8.246, 1.367, 5.846], [1.912, 1.806, 11.191], [8.867, 2.793, 8.047], [3.818, 4.744, 12.093], [2.251, 5.004, 8.92], [7.91, 5.144, 8.37], [2.437, 8.258, 14.088], [3.472, 9.816, 8.401], [10.078, 9.31, 9.927], [2.241, 1.743, 17.608], [0.902, 1.365, 12.309], [1.555, 9.001, 23.4], [3.527, 8.718, 15.242], [0.476, 2.166, 18.858], [0.5, 5.256, 18.972], [5.796, 3.923, 17.455], [6.798, 5.502, 23.402], [5.846, 8.956, 19.45], [5.764, 2.166, 19.431], [1.87, 7.25, 21.583], [9.613, 9.006, 23.35], [9.61, 5.51, 23.357], [8.491, 9.136, 19.679], [6.09, 7.154, 17.701], [5.65, 0.253, 22.971], [4.4, 3.76, 21.39], [8.242, 5.506, 21.88], [3.39, -0.03, 17.6], [4.74, 7.24, 19.344], [4.4, 0.253, 21.384], [7.126, 3.755, 21.587], [7.387, 5.585, 17.926], [7.125, 0.254, 21.586], [9.156, 9.223, 15.466], [4.356, 5.513, 23.348], [8.526, 5.589, 19.677], [8.494, 1.942, 19.751], [5.654, 3.754, 22.974], [4.569, 0.177, 19.316], [7.124, 7.254, 21.589], [4.576, 3.802, 19.29], [1.873, 0.253, 21.582], [9.652, 0.254, 21.396], [9.612, 2.004, 23.351], [6.799, 9.004, 23.402], [1.871, 3.757, 21.577], [2.988, 9.002, 21.866], [4.357, 9.005, 23.339], [9.905, 0.138, 19.339], [10.005, 0.65, 16.246], [0.408, 0.252, 22.977], [9.651, 3.757, 21.397], [5.65, 7.254, 22.975], [3.326, 9.021, 19.799], [0.408, 3.753, 22.978], [6.054, 9.066, 16.086], [0.405, 7.251, 22.981], [0.522, 8.941, 19.589], [1.554, 5.499, 23.401], [5.826, 5.428, 19.47], [1.555, 2.006, 23.394], [1.018, 2.053, 15.99], [3.224, 1.844, 19.624], [7.082, 2.066, 17.93], [2.991, 5.504, 21.869], [8.24, 9.004, 21.878], [4.357, 2.005, 23.338], [9.762, 3.668, 19.307], [6.799, 2.004, 23.398], [5.983, 0.303, 17.84], [1.465, 5.647, 11.303], [8.242, 2.004, 21.877], [9.998, 7.246, 19.232], [2.989, 2.006, 21.864], [8.389, 3.72, 17.826], [8.552, 0.388, 17.671], [9.653, 7.251, 21.396], [0.822, 7.286, 17.536], [2.218, 5.77, 17.839], [7.12, 8.996, 17.86], [4.4, 7.253, 21.386], [4.722, 7.368, 16.076], [3.471, 7.374, 17.788], [0.061, 0.329, 14.327], [3.245, 5.583, 19.686], [2.057, 8.93, 18.16], [4.785, 0.076, 15.789], [8.183, 5.875, 15.867], [10.061, 7.521, 15.942], [9.092, 2.281, 15.317], [3.069, 5.438, 16.035], [8.645, 7.434, 17.764], [3.05, 3.742, 17.863], [4.848, 0.254, 13.757], [0.312, 2.356, 13.918], [5.936, 4.176, 12.347], [6.395, 1.786, 15.893], [3.746, 1.99, 16.158], [7.382, 2.146, 14.217], [5.618, 5.777, 15.237], [4.361, 3.95, 15.932]]}, "run_times": ["melt and quench of 2 cells with the learned potential PET-MAD, 64 runs (164 atoms): 2,145 to 4,724 s each on 4 vCPUs (AMD EPYC, Intel Xeon).", "r²SCAN relaxation, 127 runs (164 atoms): 98 to 1,416 s each on 16 vCPUs (AMD EPYC, Intel Xeon).", "HSE06 single point, 4 runs (164 atoms): 370 to 740 s each on 16 vCPUs (AMD EPYC, Intel Xeon)."]}